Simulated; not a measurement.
{"formula": "ZnCrRhO4", "space_group": "Imma", "property": "band gap and magnetic moments under pressure", "method": {"name": "r²SCAN+U (U = 1 eV on Cr), from cells of slightly less and more volume with the shape and atoms relaxed, at 0 K", "program": "dft", "known_error": "In our tests of r²SCAN on nine mostly stiff crystals without moments, the gap's dE/d ln V was on average 1.0 eV from the measured one and its dE/dP 7 meV per GPa, though a soft crystal's error per GPa can be many times that, and those tests say nothing of a magnet's slopes."}, "notes": ["The remaining notes are on the crystal's structure and ground state.", "In our tests on oxides, the gap in r²SCAN with a U missed measured ones by 0.5 eV on average, and was about as often too wide as too narrow.", "r²SCAN+U can choose the wrong magnetic order, or give one to a crystal that really has none."], "structure": {"cell": {"a": 5.887, "b": 6.036, "c": 8.395}, "sites": [["Zn", "4e", 0, 0.25, 0.6299], ["Cr", "4c", 0.25, 0.25, 0.25], ["Rh", "4a", 0, 0, 0], ["O", "8h", 0, 0.0254, 0.2444], ["O", "8i", 0.2333, 0.25, 0.013]], "relaxed_in": "r²SCAN+U (U = 1 eV on Cr)", "starting_structure": "a calculated one from the Alexandria database"}, "values": {"gap_slope_with_pressure_meV_per_GPa": 10.3, "gap_slope_with_log_volume_eV": -2.05, "least_direct_gap_slope_with_log_volume_eV": -2.05, "log_moment_slope_with_log_volume": 0.2, "hydrostatic_bulk_modulus_GPa": 200}, "ground_state": {"method": "r²SCAN+U", "program": "dft", "energy_above_hull_meV_per_atom": 0, "band_gap_eV": 1.49, "magnetic_order": "antiferromagnetic"}, "notes_on_the_results": {"notes": ["With 2% less and more volume (steps of 0.02 in ln V), and the shape and atoms relaxed, in the same magnetic order, the pressure changes by +4.18 and −3.82 GPa, which is a bulk modulus of 200 GPa. Each 1% of volume changes a by 0.38%, b by 0.26% and c by 0.36%.", "The r²SCAN+U gap changes by +42 meV when squeezed and by −41 meV when stretched, so dE/d ln V is −2.05 eV and dE/dP is 10.3 meV per GPa.", "The gap stays direct, so the least direct gap has nearly the same slope.", "The integral of the spin density's size, which is 0.45 μB per atom, changes by −0.40% when squeezed and by +0.40% when stretched, so d ln m/d ln V is 0.20."]}, "run_times": {"this_property": ["r²SCAN+U relaxation in a fixed cell, 7 runs (28 atoms, 147 k-points, spin-polarised): from 36 s (2 steps) to 2.6 min (4 steps) on 16 vCPUs (Intel Xeon), summing to 8.8 min.", "r²SCAN+U single point with band energies, 3 runs (28 atoms, 147 k-points, bands at 41 k-points, spin-polarised): 43 to 53 s each on 16 vCPUs (Intel Xeon), summing to 2.5 min.", "Together these used 3.0 vCPU-hours."]}}